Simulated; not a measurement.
{"formula": "Ti6MnSb2", "space_group": "P-62m", "property": "Mössbauer parameters", "of": {"nucleus": "121Sb"}, "method": {"name": "r²SCAN", "program": "dft", "known_error": "In our tests its isomer shifts missed 16 measured ones by 0.5 mm/s on average, and its quadrupole couplings missed 83 measured ones of various elements, three of them Sb's, by 10% in the median."}, "notes": ["The parameters are for atoms at rest. Velocities are for the γ ray of 37.13 keV. The coupling is eQVzz, for the ground level's tabulated quadrupole moment Q of −543 mb (Stone, IAEA, INDC(NDS)-0833, 2021).", "The hyperfine field rests on the calculated magnetic order, leaves out its orbital and dipolar parts, and isn't given as a value. At Sb in Pd₂MnSb it was 15% too large (Phys. Rev. C 13, OSTI 7362589).", "The isomer shift is against InSb, from the density at the nucleus by a straight line that is fitted to the measured shifts of 16 sites. In our tests that line put InSb itself at +0.47 mm/s, and not at zero. How well it ranks similar crystals hasn't been tested.", "Spin–orbit coupling is left out, which can move the gradients at and beside Sb. In our tests it moved some heavy elements' by next to nothing, and Bi's in Bi₂Se₃ by over half.", "The gradients are those of the magnetic state, whose order, uneven filling of the orbitals or slight distortion can give a site a gradient or an asymmetry that the structure's symmetry forbids.", "The remaining notes are on the crystal's structure and ground state.", "r²SCAN can give a metal moments that are too large, or that the real one lacks, and can choose the wrong order."], "caution": "The crystal's structure or ground state is in some doubt; see the notes after the results.", "structure": {"cell": {"a": 7.27, "c": 3.48}, "sites": [["Ti", "3f", 0.3899, 0, 0], ["Ti", "3g", 0.7606, 0, 0.5], ["Mn", "1a", 0, 0, 0], ["Sb", "2d", "1/3", "2/3", 0.5]], "relaxed_in": "r²SCAN", "starting_structure": "a calculated one from the Open Quantum Materials Database"}, "values": {"sites": {"Sb": {"isomer_shift_mm_per_s": 2.07, "quadrupole_coupling_mm_per_s": -2.5, "Vzz_1e21_V_per_m2": 5.7, "asymmetry": 0.04, "Vzz_axis": "along c", "contact_hyperfine_field_T": null}}}, "ground_state": {"method": "r²SCAN", "program": "dft", "energy_above_hull_meV_per_atom": 34, "magnetic_order": "antiferromagnetic"}, "notes_on_the_results": {"notes": ["At Sb the calculation gives a contact hyperfine field of size 2.1 T.", "By Löwdin's projections, Sb's valence shell holds 1.54 s and 3.92 p electrons, of which the p orbital along the axis of Vzz holds 1.25 electrons, and the two across it 1.34 each on average. These counts move charge from anions to cations, so they compare only between sites with like neighbours, and to about 0.03 electron. In our tests an imbalance of under 0.2 electron followed the gradient poorly. In a few test crystals an s electron was worth about −19 mm/s of shift, and a p electron +1.", "The remaining notes are on the crystal's structure and ground state.", "In its magnetic order, a distortion shifts atoms by up to 0.01 Å, which is averaged out in the structure that is given."]}, "run_times": {"this_property": ["r²SCAN single point with electric field gradients, 2 runs (18 atoms, spin-polarised): 98 s (300 k-points) and 2.6 min (600 k-points) on 16 vCPUs (AMD EPYC).", "r²SCAN single point (18 atoms, 336 k-points, spin-polarised): 2.5 min on 16 vCPUs (AMD EPYC).", "Together these used 1.8 vCPU-hours."]}}